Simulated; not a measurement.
{"formula": "Ag2MgSiTe4", "space_group": "I-42m", "property": "point defect", "of": {"defect": "Mg vacancy"}, "method": {"name": "r²SCAN+rVV10 supercell at one k-point, searched from several starting structures in PBEsol, corrected for its size, and set against HSE06's band edges", "program": "VASP 6.6.1, with our DFT code for the band edges and the permittivity, and pydefect 0.10.1 for the correction"}, "notes": ["Charges from +2 to −2 were calculated, in a supercell of 48 atoms whose images lie 11.7 Å apart. There, at one mean-value k-point, away from Γ, VASP relaxed 17 defect structures with PBEsol, and then, with r²SCAN+rVV10, the best at each charge that the defect held. A relaxation stops, often at its first step in the second functional, once it is predicted to gain under 4 meV more in the first or 8 meV in the second, and that gain is counted. One that runs out of steps may have up to 50 meV left. The size correction (after Kumagai and Oba) uses a static permittivity of 9.8 to 9.9 by axis.", "The remaining notes are on the crystal's structure and ground state.", "r²SCAN+rVV10 puts Cu's and Ag's filled d levels too high, so such a compound's gap is typically 0.6 to 1.1 eV too narrow, and can close.", "With spin–orbit coupling a gap in r²SCAN+rVV10 is usually too narrow, so it needn't be nearer the real one than the gap without."], "caution": "Some of these results are doubtful; see the notes after them.", "structure": {"cell": {"a": 6.27, "c": 12.535}, "sites": [["Ag", "4d", 0, 0.5, 0.25], ["Mg", "2a", 0, 0, 0], ["Si", "2b", 0, 0, 0.5], ["Te", "8i", 0.2297, 0.2297, 0.3799]], "relaxed_in": "r²SCAN+rVV10", "starting_structure": "a calculated one, made by putting other elements into a structure from the Materials Project or the Crystallography Open Database and relaxing it with the learned potential PET-OMat"}, "values": {"host_band_gap_eV": 1.42, "stable_charges": [0, -1, -2], "further_charges_may_be_stable": true, "transition_levels": [{"charges": "0/-1", "above_valence_band_eV": 0.1, "below_conduction_band_eV": 1.32, "kind": "probably a shallow acceptor"}, {"charges": "-1/-2", "above_valence_band_eV": 0.42, "below_conduction_band_eV": 1.0}], "formation_energy_with_fermi_level_at_valence_band_top_eV": {"+2": 1.88, "0": 1.34, "-1": 1.44, "-2": 1.87}, "formation_energy_with_fermi_level_in_mid_gap_eV": 0.44, "growth_for_these_energies": {"favours_the_defect": "most", "chemical_potentials_from_elements_at_0_K_eV": {"Mg": -1.97}, "in_equilibrium_with": ["the phases into which the crystal would decompose, in its place", "solid MgTe from the Materials Project", "solid MgTe₂ from the Materials Project"]}, "unpaired_electrons": {"0": 0, "-1": 1, "-2": 0}}, "ground_state": {"method": "r²SCAN+rVV10", "program": "our DFT code", "energy_above_hull_meV_per_atom": 30, "magnetic_order": "none"}, "notes_on_the_results": {"notes": ["Aligned by the mean electrostatic potential, HSE06's valence-band top lies 0.31 eV below r²SCAN+rVV10's, and its conduction-band bottom 0.14 eV above r²SCAN+rVV10's, whose gap is 0.97 eV with the supercell's settings. These values leave out spin–orbit coupling, which narrows the ground state's gap by 0.18 eV. Unless it is said below, a deep level stays put while those edges move, so its depth changes by that edge's shift.", "No positive state was found to be stable in the gap (though the crossing (+2/0) lies only 0.27 eV inside the valence band). At a charge of 0 and −1 the hole has a wide orbital made of the band's own states, so that hole's energy is counted from the valence-band top, and moves with it from r²SCAN to HSE06.", "At a charge of −2, its 4 nearest Te (at first 2.83 Å away) move about 0.2 Å inwards. At a charge of −1, with one unpaired electron and 43% of the atoms' spin on seven Te, its 4 nearest Te (at first 2.83 Å away) move about 0.2 Å inwards. At a charge of 0, its 4 nearest Te (at first 2.83 Å away) move about 0.25 Å inwards.", "At a charge of +2 it or the atoms near it can rearrange, but the best such structure that was found misses being stable by 0.54 eV where it comes nearest: one Te atom nearby moves 3.3 Å, into the empty site, and then has 3 Te at 2.79 to 2.98 Å.", "These energies put the crystal 30 meV per atom above its competing phases of other formulas, which is within the functional's error, so it is taken as level with them, which narrows the chemical potentials' range or fixes them.", "The following capture's numbers are only for information, and aren't settled, since a carrier has a wide orbital, which so small a cell confines. At a charge of −1 the defect can capture an electron from the conduction-band bottom, which frees 1.00 eV. The atoms then move, by 0.9 amu^½ Å in mass-weighted distance, and give 0.06 eV to phonons, so the emission peaks at 0.94 eV. Of that relaxation, 0.04 eV is the correction for the cell's size, mostly for the ions' polarisation beyond it. The motion and its forces are only those within the cell. They relax too little within the cell for the phonons' energy to be told from noise, but by a classical estimate the band is 0.13 eV wide at half its height at 300 K. As it came, that energy is 26 meV, for a Huang–Rhys factor of 2.1, which is only for information. The two states' parabolas cross 4.0 eV up, which is the classical barrier to capture without light. Any error in HSE06's gap passes into these energies.", "At a charge of +1 and 0 at least one starting structure didn't settle, or rearranged the whole cell, and is left out. At a charge of 0 or above, the vacancy's holes can bond the anions around it in many ways. So further starting structures brought those anions together, or moved one towards the empty site. The most promising new structures, if any, were also relaxed in r²SCAN+rVV10, and count where it finds them clearly lower. A still lower one isn't ruled out.", "With the Fermi level at the conduction-band bottom, Ag on Mg's site and a distant vacancy of Ag together cost 0.6 eV less, so there this vacancy may turn into such a pair.", "With the Fermi level less than 0.49 eV below the conduction-band bottom its energy is below zero, so it would form until it had pushed the Fermi level back.", "The level (0/−1) is probably shallow, since nearly all of its depth is the correction for the cell's size. Only the nearest neighbours are listed, so longer bonds may be left out."], "on_the_method": {"known_error": "This sort of defect wasn't checked systematically, but donors' levels deeper than 0.1 eV were 0.4 eV from measured ones on average, and anion vacancies' 0.6 eV; formation energies were 0.5 eV off for Schottky and Frenkel pairs, nearly all in halides, and a like calculation of neutral oxygen vacancies was 0.8 eV off."}}, "run_times": {"this_property": ["Our DFT code, r²SCAN single point, 2 runs (8 atoms): 10 s (36 k-points) and 12 s (147 k-points) on 4 vCPUs (AMD EPYC).", "Our DFT code, r²SCAN single point with band energies, 2 runs (8 atoms, 36 k-points): 12 s (bands at 17 k-points) and 16 s (bands at 39 k-points) on 4 vCPUs (AMD EPYC).", "Our DFT code, HSE06 single point with band energies (8 atoms, 75 k-points, bands at 3 k-points): 78 s on 16 vCPUs (AMD EPYC).", "Our DFT code, r²SCAN single point with band energies (8 atoms, 75 k-points, bands at 4 k-points): 12 s on 4 vCPUs (Intel Xeon Platinum 8488C).", "Our DFT code, r²SCAN DFPT Γ-point phonons, permittivity and Born charges with their ground state (8 atoms, 5×5×5 k-mesh, 7×7×7 k-mesh for the density and further k-points of its own for the field's response): 4.6 min on 4 vCPUs (Intel Xeon 6975P-C).", "pydefect, finite-size charge corrections, 15 runs: 2 to 3 s each on 4 vCPUs, summing to 35 s.", "Its runs, timed or not, include those on the perfect crystal, and any on an element, but not those behind its hull of competing phases."]}}